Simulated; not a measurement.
{"formula": "C15H15N3OS", "space_group": "P-1", "property": "relaxed structure and formation energy", "method": {"name": "r²SCAN+rVV10", "program": "dft", "known_error": "On molecular and organic crystals with hydrogen in our tests, none with a Hubbard U, it put 14 formation energies 0.1 eV per atom below their measured enthalpies, and made volumes 5% too small, on average. Its competing phases and elements may have used any of our builds. Put on one zero, their energies agreed within 0.13 meV per atom in nine of ten, but about one magnetic run in fifty ended in another state."}, "notes": ["The hull is built from a list of measured and predicted phases of these elements, in the same method. Most of those were relaxed by a learned potential and then loosely by DFT, which in a few left the potential's cell as it was.", "The formation energy leaves out zero-point energy, which matters with so much hydrogen, and in our tests those of compounds rich in N–H bonds lay 0.06 to 0.19 eV per atom below their measured enthalpies.", "The cohesive energy is relative to free atoms, and not to free molecules.", "An organic compound can lie far above the hull and still keep, since its bonds change only over high barriers.", "The groups are judged by their atoms' distances, and leave out bonds to metals.", "A label such as C1 counts that element's sites, in the structure's order.", "The formation energy is relative to graphite, H₂ molecules, O₂ molecules, N₂ molecules and orthorhombic S₈.", "Our list of phases has no other structure of this formula, so none was compared.", "In a crystal of molecules, the gap in r²SCAN+rVV10 was typically 35 to 45% narrower than by G₀W₀ in our tests."], "values": {"formation_energy_eV_per_atom": -0.065, "energy_above_hull_meV_per_atom": 207, "cohesive_energy_eV_per_atom": 4.95, "band_gap_eV": 2.58, "gap_is_direct": false, "least_direct_gap_eV": 2.63, "density_g_per_cm3": 1.44, "volume_Å3_per_atom": 9.39, "magnetic_order": "none", "covalent_groups_of_non_metals_per_formula_unit": {"C15H15N3OS": 1}, "dimensions_of_bonding": 0, "is_polar": false, "nearest_neighbours_Å": {"H–O": 0.99, "H–N": 1.02, "C–H": 1.08, "C–N": 1.3, "C–O": 1.34, "C–C": 1.38, "C–S": 1.68}, "neighbours": {"C1, C3, C4, C5, C7, C8, C10, C11 and C14": "1 H at 1.08 Å and 2 C at 1.38 to 1.40 Å (C–C–C 119 to 122°)", "C2": "1 O at 1.34 Å and 2 C at 1.40 and 1.42 Å", "C6": "3 C (1 at 1.40, 1 at 1.42 and 1 at 1.46 Å)", "C9": "2 N at 1.35 and 1.36 Å (116° apart) and 1 S at 1.68 Å", "C12 and C15": "1 N at 1.30 to 1.41 Å and 2 C at 1.39 to 1.49 Å", "C13": "3 H (2 at 1.09 and 1 at 1.10 Å) and 1 C at 1.49 Å", "H1, H2, H3, H5, H6, H8, H9, H10, H11, H13, H14 and H15": "1 C at 1.08 to 1.10 Å", "H4": "1 O at 0.99 Å, facing 1 N at 1.69 Å (O–H···N 149°)", "H7": "1 N at 1.02 Å, facing 1 S at 2.82 Å (N–H···S 164°)", "H12": "1 N at 1.02 Å, facing 1 S at 2.58 Å (N–H···S 140°)", "O": "1 H at 0.99 Å and 1 C at 1.34 Å", "N1": "1 H at 1.02 Å, 1 C at 1.36 Å and 1 N at 1.36 Å (C–N–N 122°)", "N2": "1 C at 1.30 Å and 1 N at 1.36 Å (C–N–N 119°)", "N3": "1 H at 1.02 Å and 2 C at 1.35 and 1.41 Å (C–N–C 127°)", "S": "1 C at 1.68 Å"}, "lowest_mixture_of_other_formulas": [{"formula": "C", "share_of_atoms": 0.414}, {"formula": "(NH4)2S", "space_group": "Fm-3m", "share_of_atoms": 0.314, "formation_energy_eV_per_atom": -0.377, "structure_is_from": "OQMD"}, {"formula": "NH3·H2O", "space_group": "Pbca", "share_of_atoms": 0.2, "formation_energy_eV_per_atom": -0.675}, {"formula": "CH4", "space_group": "I-43m", "share_of_atoms": 0.071, "formation_energy_eV_per_atom": -0.258, "structure_is_from": "the Materials Project"}], "energy_above_that_mixture_meV_per_atom": 207}, "structure": {"cell": {"a": 5.483, "b": 10.448, "c": 12.047, "alpha": 72.72, "beta": 86.05, "gamma": 86.81}, "sites": [["C", "2i", 0.0048, 0.4492, 0.1547], ["C", "2i", 0.0545, 0.6557, 0.2538], ["C", "2i", 0.1332, 0.4345, 0.7064], ["C", "2i", 0.1591, 0.5365, 0.7558], ["C", "2i", 0.1895, 0.5391, 0.1141], ["C", "2i", 0.2192, 0.6456, 0.1602], ["C", "2i", 0.2656, 0.8321, 0.5205], ["C", "2i", 0.2674, 0.9058, 0.599], ["C", "2i", 0.3078, 0.9967, 0.8183], ["C", "2i", 0.3356, 0.1941, 0.3434], ["C", "2i", 0.3383, 0.2667, 0.4232], ["C", "2i", 0.4157, 0.7389, 0.1137], ["C", "2i", 0.4287, 0.2694, 0.9909], ["C", "2i", 0.4625, 0.7463, 0.5085], ["C", "2i", 0.4672, 0.8923, 0.6676], ["H", "2i", 0.0124, 0.6324, 0.8822], ["H", "2i", 0.1096, 0.8412, 0.4679], ["H", "2i", 0.1173, 0.9749, 0.6065], ["H", "2i", 0.2157, 0.8033, 0.2682], ["H", "2i", 0.1804, 0.2033, 0.29], ["H", "2i", 0.1841, 0.3338, 0.4308], ["H", "2i", 0.2271, 0.1045, 0.9308], ["H", "2i", 0.2565, 0.4225, 0.6355], ["H", "2i", 0.306, 0.6056, 0.7242], ["H", "2i", 0.2614, 0.3304, 0.9648], ["H", "2i", 0.3144, 0.5266, 0.0443], ["H", "2i", 0.3465, 0.9977, 0.2505], ["H", "2i", 0.3751, 0.1699, 0.0434], ["H", "2i", 0.4578, 0.6901, 0.4463], ["H", "2i", 0.4749, 0.6886, 0.953], ["O", "2i", 0.0716, 0.751, 0.3067], ["N", "2i", 0.3561, 0.0911, 0.8699], ["N", "2i", 0.4523, 0.8265, 0.1679], ["N", "2i", 0.4833, 0.9722, 0.7428], ["S", "2i", 0.0463, 0.9137, 0.8588]], "relaxed_in": "r²SCAN+rVV10", "before_relaxation": {"source": "a measured one from the Crystallography Open Database", "space_group": "P-1", "cell": {"a": 5.524, "b": 10.59, "c": 12.217, "alpha": 73.83, "beta": 86.05, "gamma": 87.21}, "sites": [["C", "2i", 0.0109, 0.4538, 0.1557], ["C", "2i", 0.0543, 0.6617, 0.2501], ["C", "2i", 0.1295, 0.4281, 0.7101], ["C", "2i", 0.1512, 0.5313, 0.7568], ["C", "2i", 0.1918, 0.5434, 0.1152], ["C", "2i", 0.2191, 0.6509, 0.1592], ["C", "2i", 0.2634, 0.8319, 0.5219], ["C", "2i", 0.2661, 0.906, 0.5992], ["C", "2i", 0.3084, 0.9935, 0.8198], ["C", "2i", 0.3458, 0.1958, 0.3412], ["C", "2i", 0.3496, 0.2681, 0.4203], ["C", "2i", 0.4165, 0.7437, 0.1128], ["C", "2i", 0.428, 0.269, 0.9892], ["C", "2i", 0.455, 0.7456, 0.5116], ["C", "2i", 0.4623, 0.8914, 0.6676], ["H", "2i", 0.0022, 0.6175, 0.8763], ["H", "2i", 0.1291, 0.8404, 0.4756], ["H", "2i", 0.1356, 0.966, 0.6053], ["H", "2i", 0.1804, 0.8156, 0.2599], ["H", "2i", 0.2131, 0.2059, 0.2937], ["H", "2i", 0.218, 0.3269, 0.4277], ["H", "2i", 0.235, 0.102, 0.9264], ["H", "2i", 0.2411, 0.4182, 0.6501], ["H", "2i", 0.2772, 0.5921, 0.729], ["H", "2i", 0.2864, 0.3266, 0.9639], ["H", "2i", 0.3022, 0.532, 0.0553], ["H", "2i", 0.3626, 0.9929, 0.2548], ["H", "2i", 0.3737, 0.182, 0.0336], ["H", "2i", 0.4522, 0.6958, 0.458], ["H", "2i", 0.478, 0.6931, 0.9632], ["O", "2i", 0.0641, 0.7593, 0.3019], ["N", "2i", 0.3578, 0.0851, 0.8738], ["N", "2i", 0.4498, 0.8322, 0.1647], ["N", "2i", 0.4797, 0.9726, 0.7428], ["S", "2i", 0.0496, 0.9105, 0.8589]]}}, "measured": ["Measured at 100 K: a = 5.524 Å, b = 10.590 Å, c = 12.217 Å, α = 73.83°, β = 86.05° and γ = 87.21° (Krasowska et al., CrystEngComm, 2010; COD 7212182). The relaxed volume is 4.0% smaller. In the measured cell, the relaxed fractional coordinates put every atom but H within 0.10 Å of its measured place, and every H within 0.25 Å. A measured place of H is often rough, above all where it was found with X-rays, which hardly see H and put it too near the atom that it is bonded to."], "notes_on_the_results": {"notes": ["DFT reaches this structure both by itself and after a learned potential has taken the relaxation's first steps. No distortion of lower symmetry was looked for, except any that an order of spins or orbitals brings, so the crystal may be unstable against one.", "The strongest bonds, judged by their lengths, form separate C₁₅H₁₅ON₃S groups, and the shortest contact between those is H–H at 2.22 Å. Between atoms other than H it is C–O at 3.20 Å.", "No moments survive from a start with parallel spins.", "The band gap is indirect, from Γ to the zone-boundary point k = (0.5, 0, 0.5). The least direct gap lies at the zone-boundary point k = (0.5, 0, 0.5). Here k is in the reciprocal axes of the conventional cell."]}, "run_times": {"relaxation_and_ground_state": ["The learned potential PET-MAD, first guess at the structure, which DFT may not use (70 atoms): 82 s on 4 vCPUs (AMD EPYC).", "r²SCAN+rVV10 single point, 2 runs (70 atoms, 16 k-points, spin-polarised): 20 to 32 s each on 16 vCPUs.", "r²SCAN+rVV10 relaxation, 5 runs (70 atoms): from 17 s (63 k-points, 2 steps) to 69 s (16 k-points, 14 steps) on 16 vCPUs, summing to 2.7 min.", "r²SCAN+rVV10 single point with band energies, 2 runs (70 atoms, 16 k-points): 19 s (bands at 86 k-points) and 26 s (bands at 52 k-points) on 16 vCPUs.", "Together these used 75 vCPU-minutes."]}}